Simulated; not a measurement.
{"formula": "MgCdS2", "space_group": "P-4m2", "property": "second-order optical susceptibility", "method": {"name": "r²SCAN perturbation theory to third order, for the electrons at low frequency with the ions held", "program": "The DFT code, with our own scripts for the figures over directions", "known_error": "In our tests on 17 crystals with gaps over 1.5 eV in r²SCAN, a main entry was typically 15% from the one measured with infrared light and at worst 3 times it, in NaNO₂, and small entries were far rougher."}, "notes": ["The response has local fields but no excitons, and keeps r²SCAN's own gap, which is about 2.5 eV on its k-mesh, though a mesh can miss the band edges.", "d is half of χ⁽²⁾, in Voigt's notation with x, y and z along a, b and c. Symmetry, and Kleinman's at low frequency, gives the entries that aren't listed, and all change sign in the inverted crystal.", "A powder's d is Kurtz and Perry's root mean square over orientations, which ignores phase matching. The largest d is a size, without its sign.", "Miller's ratio is the powder's d over the cube of the mean linear susceptibility.", "The remaining notes are on the crystal's structure and ground state.", "The gap in r²SCAN is typically 20 to 30% too narrow, by our tests."], "values": {"powder_d_pm_per_V": 5.95, "largest_d_with_pump_and_harmonic_polarised_alike_pm_per_V": 8.13, "light_polarised_for_that_d": "at θ = 55° from z and φ = 0° from x", "d_pm_per_V": {"d31": 7.05}, "refractive_indices_for_light_polarised": {"across c": 2.133, "along c": 2.119}, "miller_ratio_pm_per_V": 0.136}, "structure": {"cell": {"a": 4.084, "c": 11.513}, "sites": [["Mg", "2g", 0, 0.5, 0.1194], ["Cd", "2g", 0, 0.5, 0.6309], ["S", "1a", 0, 0, 0], ["S", "1d", 0, 0, 0.5], ["S", "2f", 0.5, 0.5, 0.2376]], "relaxed_in": "r²SCAN", "starting_structure": "a calculated one from the Alexandria database"}, "ground_state": {"method": "r²SCAN", "program": "dft", "energy_above_hull_meV_per_atom": 19, "magnetic_order": "none"}, "run_times": {"this_property": ["r²SCAN DFPT Raman tensors and χ⁽²⁾ with their ground state (8 atoms, 72 k-points, 400-point k-mesh for the density and further k-points of its own for the field's response): 1.7 min on 16 vCPUs (Intel Xeon)."]}}